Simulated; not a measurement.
{"formula": "Fe2Ni5Pd5", "space_group": "C2/m", "property": "orbital make-up of the electronic states", "method": {"name": "r²SCAN, with Löwdin's projections of the states", "program": "our DFT code", "known_error": "In our tests on 61 crystals, our DFT code and VASP agreed within 0.05 eV on a centre and 1 point on a share nine times in ten, but another choice of orbitals often changes a share by 10 to 60% of itself, and typically moves a centre by 0.1 eV, or by 0.3 for an early metal's d and 0.7 for a metal's p."}, "notes": ["Our DFT code projects the states on free atoms' orbitals, made orthogonal by Löwdin's method, and our own script averages over energy, so counts and shares are approximate.", "A shell's centre is the mean energy of the middle 80% of its filled states, over all its element's atoms, and its marks are the means around their 10% and 90% points. Its count includes its share of the bonds, so a formally empty shell has one too.", "Energies are from the Fermi level, and states are counted down to −12 eV. A shell may have gaps between its marks, so its centre is a mean and needn't be a level. Weight in a distant band can pull a mark far out, and the centre too.", "Densities of states are of both spins, and are converged to about 5%, except beside narrow peaks and in dips. Those at the Fermi level are averaged over about 0.1 eV, so beside a steep edge they take in its tail.", "The rest of the states lies in shells that aren't named, such as most elements' outer s, or in no orbital, as between the atoms. Most metals' empty p shells aren't projected on, so their neighbours' counts and shares take in part of that weight.", "The remaining notes are on the crystal's structure and ground state.", "r²SCAN puts the magnetic metals Cr, Fe and Co too low in energy beside many of their compounds, so one that has been made can seem unstable, most of all where that element is among its competing phases.", "r²SCAN can give a metal moments that are too large, or that the real one lacks, and can choose the wrong order."], "structure": {"cell": {"a": 11.116, "b": 3.669, "c": 8.364, "beta": 116.34}, "sites": [["Fe", "4i", 0.4144, 0, 0.7412], ["Ni", "2a", 0, 0, 0], ["Ni", "4i", 0.0728, 0, 0.7466], ["Ni", "4i", 0.1675, 0, 0.4987], ["Pd", "2d", 0, 0.5, 0.5], ["Pd", "4i", 0.2457, 0, 0.2551], ["Pd", "4i", 0.3436, 0, 0.0083]], "relaxed_in": "r²SCAN", "starting_structure": "a calculated one from the Alexandria database"}, "values": {"filled_shells": {"Fe 3d": {"electrons_per_atom": 6.5, "centre_eV": -3.71, "lower_mark_eV": -5.4, "upper_mark_eV": -1.2}, "Ni 3d": {"electrons_per_atom": 8.8, "centre_eV": -1.98, "lower_mark_eV": -4.0, "upper_mark_eV": -0.7}, "Pd 4d": {"electrons_per_atom": 9.3, "centre_eV": -3.36, "lower_mark_eV": -5.3, "upper_mark_eV": -1.1}}, "states_at_the_fermi_level_per_eV_per_atom": 0.65, "mean_states_per_eV_per_atom_in_ranges_from_the_fermi_level": {"−1.5 to 0 eV": 1.55, "−0.3 to 0 eV": 0.76, "0 to 0.3 eV": 0.66, "0 to 1.5 eV": 0.79}, "shares_at_the_fermi_level_percent": {"Ni 3d": 50, "Pd 4d": 24, "Fe 3d": 9, "the rest": 17}, "states_at_the_fermi_level_per_eV_per_atom_of_its_element": {"Fe 3d": 0.37, "Ni 3d": 0.78, "Pd 4d": 0.37}}, "ground_state": {"method": "r²SCAN", "program": "our DFT code", "energy_above_hull_meV_per_atom": 52, "magnetic_order": "ferromagnetic"}, "notes_on_the_results": {"notes": ["Within 1.5 eV of the Fermi level the density of states, per eV and atom and averaged over about 0.1 eV, is highest (2.52) at −1.30 eV. Within 1.5 eV of the Fermi level it is lowest (0.41) at the upper end of that range."]}, "run_times": {"this_property": ["Our DFT code, r²SCAN single point with density of states (12 atoms, 11×11×11 k-mesh, 20×20×20 k-mesh for the density of states, spin-polarised): 6.5 min on 16 vCPUs (AMD EPYC)."]}}